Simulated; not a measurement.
{"formula": "ZnIn2SnCl6", "space_group": "P1", "property": "Bader charges", "method": {"name": "r²SCAN+rVV10, with Bader's analysis of the density", "program": "our DFT code", "known_error": "In our tests on over 100 crystals, our DFT code's and VASP's mean charges of an element differed by 0.01 e in the median, and by about 0.3 e at most, in perchlorates, where our DFT code's match a calculation with all the electrons."}, "notes": ["Sites are numbered by element in the order of the structure's list, and are given only where an element's atoms differ by 0.05 e or more.", "A Bader charge is not an oxidation state: in a salt it's usually smaller, and in an alloy it also counts how the atoms share the space.", "Our own script averages the atoms' charges, and gives any maximum of the density on a bond between two like atoms of a non-metal or metalloid to those atoms.", "The values leave out spin–orbit coupling.", "The remaining notes are on the crystal's structure and ground state.", "The gap of a halide in r²SCAN+rVV10 is typically 25 to 35% too narrow, by our tests."], "caution": "The crystal's structure or ground state is in some doubt; see the notes after the results.", "structure": {"cell": {"a": 6.398, "b": 8.257, "c": 7.109, "alpha": 54.06, "beta": 68.64, "gamma": 75.66}, "sites": [["Zn", "1a", 0, 0, 0], ["In", "1a", 0.2829, 0.2296, 0.2118], ["In", "1a", 0.7211, 0.7794, 0.78], ["Sn", "1a", 0.4403, 0.5126, 0.387], ["Cl", "1a", 0.1096, 0.3202, 0.802], ["Cl", "1a", 0.0912, 0.8542, 0.3519], ["Cl", "1a", 0.1971, 0.8543, 0.8009], ["Cl", "1a", 0.7014, 0.1981, 0.4279], ["Cl", "1a", 0.6056, 0.5278, 0.6399], ["Cl", "1a", 0.6303, 0.9917, 0.0719]], "relaxed_in": "r²SCAN+rVV10", "starting_structure": "a calculated one from the Alexandria database"}, "values": {"mean_charges_e": {"Zn": 1.17, "In": 0.81, "Sn": 1.24, "Cl": -0.67}, "charges_of_unlike_sites_e": {"Cl1": -0.65, "Cl2": -0.67, "Cl3": -0.69, "Cl4": -0.7, "Cl5": -0.66, "Cl6": -0.67}, "mean_basin_volumes_Å3": {"Zn": 12.4, "In": 30.2, "Sn": 25.1, "Cl": 30.4}}, "ground_state": {"method": "r²SCAN+rVV10", "program": "our DFT code", "energy_above_hull_meV_per_atom": 58, "magnetic_order": "none"}, "notes_on_the_results": {"notes": ["The remaining notes are on the crystal's structure and ground state.", "The crystal's relaxation moved far from the starting structure."]}, "run_times": {"this_property": ["Our DFT code, r²SCAN+rVV10 single point with Bader charges (10 atoms, 144 k-points): 30 s on 16 vCPUs (Intel Xeon)."]}}